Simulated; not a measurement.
{"material": "amorphous Cu₆₇W₃₃", "nominal_atomic_percent": {"Cu": 67.0, "W": 33.0}, "how_its_cells_were_made": "The learned potential PET-MAD-S 1.6 cooled 6 melts of about 100 atoms (starting temperature 2000 to 2400 K) at 16 to 54 K/ps, with its pressure corrected to DFT's, to 45% of their starting temperature, and then to 300 K in a few ps. VASP, in r²SCAN at one k-point, without spin, then relaxed each glass's atoms and volume at 0 K. So fast a quench leaves more disorder than a real glass has, and the composition may really crystallise or unmix.", "caution": "Some of these results are doubtful; see the notes after them.", "cell": "Number 6 of 6. One cell's values scatter about the glass's.", "atoms_in_the_cell": {"Cu": 68, "W": 33}, "structure": {"method": "A learned potential's quench, relaxed in r²SCAN by VASP.", "cubic_cell_side_angstrom": 11.041, "positions_angstrom": {"Cu": [[7.17, 1.34, 0.68], [7.83, 8.44, 6.24], [4.81, 5.89, 4.19], [6.66, 10.07, 11.03], [3.39, 7.68, 8.78], [6.13, 6.17, 1.98], [10.14, 7.97, 8.25], [2.3, 4.16, 0.59], [6.71, 0.38, 9.01], [2.88, 4.98, 9.08], [0.17, 9.39, 3.04], [10.62, 10.16, 9.4], [10.82, 5.4, 5.52], [4.45, 3.73, 7.41], [9.35, 5.63, 3.66], [0.48, 4.72, 2.77], [8.31, 0.82, 3.32], [1.76, 4.59, 6.94], [9.49, 10.12, 4.52], [8.86, 6.3, 6.34], [7.16, 8.36, 1.72], [3.02, 0.05, 7.17], [5.69, 3.53, 5.05], [8.04, 9.58, 8.51], [4.58, 1.34, 8.36], [3.3, 3.65, 5.13], [0.48, 2.76, 1.25], [0.37, 3.28, 4.74], [4.61, 9.88, 9.02], [9.76, 4.51, 1.12], [1.85, 8.24, 1.77], [4.33, 1.68, 5.99], [1.45, 8.78, 10.44], [1.98, 5.48, 4.68], [10.26, 7.96, 5.36], [7.3, 6.98, 4.07], [3.66, 2.83, 10.01], [9.49, 1.59, 1.27], [7.81, 7.11, 8.48], [10.6, 5.63, 7.9], [7.34, 3.8, 1.24], [9.33, 3.12, 3.22], [8.89, 10.17, 1.67], [5.08, 2.45, 1.1], [9.16, 8.17, 3.19], [8.85, 0.17, 10.45], [9.84, 6.3, 10.13], [7.18, 4.63, 3.58], [4.15, 1.74, 3.47], [5.69, 8.07, 7.83], [2.35, 2.47, 7.96], [8.43, 8.36, 10.58], [10.52, 8.46, 0.8], [5.57, 10.48, 6.86], [6.28, 0.97, 4.76], [7.78, 10.91, 6.23], [0.67, 6.23, 0.78], [3.46, 8.89, 6.77], [1.4, 9.27, 8.09], [6.57, 2.37, 2.95], [9.87, 9.93, 6.94], [4.91, 0.69, 10.63], [8.94, 6.66, 1.44], [1.16, 6.75, 9.25], [4.66, 4.06, 2.74], [2.23, 3.13, 2.98], [0.41, 7.0, 3.42], [0.45, 4.41, 9.97]], "W": [[2.3, 0.23, 9.73], [2.75, 7.97, 4.41], [1.9, 1.24, 5.11], [5.68, 7.75, 10.59], [4.17, 10.42, 4.69], [3.26, 6.79, 0.07], [5.46, 10.84, 2.22], [3.86, 6.25, 6.59], [4.87, 4.83, 0.22], [3.7, 9.59, 0.46], [5.46, 5.64, 8.88], [7.39, 5.73, 10.66], [6.43, 5.69, 6.37], [2.51, 10.55, 2.79], [8.49, 3.64, 5.75], [0.1, 0.99, 3.26], [2.76, 1.39, 0.99], [6.9, 9.65, 3.94], [8.13, 4.51, 8.25], [9.81, 1.35, 5.54], [0.24, 1.79, 9.92], [5.39, 8.12, 5.32], [10.79, 3.14, 7.59], [2.92, 5.97, 2.41], [6.43, 2.98, 9.59], [0.55, 0.69, 7.42], [0.69, 10.95, 0.82], [8.97, 3.08, 10.24], [8.91, 1.5, 8.15], [1.4, 7.22, 6.58], [1.13, 9.89, 5.49], [6.72, 2.24, 7.04], [4.57, 8.25, 2.49]]}}, "density": {"method": "The volume that VASP's r²SCAN gave after the learned potential's quench.", "known_error": "Against 31 measured amorphous metals it was 3% high on average, and its root-mean-square error in a change was 9%.", "g_per_cm3": 12.8}, "resistivity": {"method": "Calculated by the Kubo–Greenwood formula, in r²SCAN without spin, by our plane-wave PAW DFT code, at 500 eV on a shifted 3×3×3 mesh. The formula's delta function is broadened to a half-width of 0.1 eV at 1/e of its height. The conductivity is averaged over the axes. The structure is VASP's relaxed one, with no thermal motion, so the temperature enters only by the Fermi function. Spin–orbit coupling, localisation beyond the cell, and a real sample's impurities, voids and surfaces are left out.", "known_error": "It narrowly missed our bar on 93 measured amorphous metals with under 40% of Mn, Fe and Co. It was about 10% low on average, and the root-mean-square error of the logarithm was 26% (32% among films), against 53% for one constant. By a split made afterwards, the 71 that are based on transition metals give 21% against 28%, with 83% of clearly different pairs in the right order, where our bar is 85%. All ten that measure over 300 µΩ cm came out at 0.4 to 0.7 of that. Only one of the 93 held nitrogen, and none was a boride or phosphide of an early transition metal.", "at_300_k_microohm_cm": 135.0, "at_other_broadenings_microohm_cm": {"0.05 eV": 149.0, "0.2 eV": 132.0, "0.4 eV": 133.0}, "notes_on_the_results": {"cautions": ["Among the checked alloys that were calculated at 100 to 200 µΩ cm, one constant did as well as this method (22%), so a small difference from another such alloy may not be real."]}}, "density_of_states": {"method": "Our sums over the same levels, in r²SCAN without spin, by our plane-wave PAW DFT code, each broadened by exp(−x²/s²) with s = 0.15 eV, and counting both spins.", "known_error": "It wasn't checked against measurements. A measured Sommerfeld coefficient is larger than the bare one, by the electrons' coupling to vibrations and spins.", "at_the_fermi_level_per_ev_and_atom": 0.49}, "notes_on_the_results": {"caution": ["Some or all of this alloy's cells have partly unmixed, into domains about as wide as a cell. So the values can depend on the cell's size, and needn't be a uniform glass's."]}, "run_times": ["r²SCAN ground state and Kubo–Greenwood sums in our DFT code (101 atoms): 298 s on 16 vCPUs (AMD EPYC)."]}